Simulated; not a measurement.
{"material": "amorphous Zn₀.₈Si₀.₂O₁.₂ on GaN", "family": "amorphous insulators on GaN and silicon carbide", "design": {"channel": "GaN", "host": "Zn", "guest": "Si", "share": 0.2, "nitrogen": 0}, "what": "one periodic stack of amorphous Zn₀.₈Si₀.₂O₁.₂ and GaN(0001), with two interfaces", "formula": "Ga120Zn52H18N120O87Si13", "method": "Quenched from the melt with the learned potential PET-MAD, and partly relaxed in r²SCAN with the channel's inner planes held. The barriers use this stack's line-up, HSE06 edges for the channel, and dielectric-dependent PBE0 edges for the vibrating glass. The channel is two mirrored halves, whose backs are capped with hydrogen and face each other across a gap.", "check_against_measurements": {"summary": "Barriers for holes were compared with 18 photoemission values from three groups, mostly of simple oxides on GaN. A change of insulator within one group's values was 0.63 eV off, against 1.03 eV for predicting no change, but among the metal oxides alone it was hardly better than predicting no change. Barriers for electrons failed the same check (1.6 eV off, no better than no change), and oxynitrides, the interface's own dipole and the other properties are unchecked.", "properties": {"barrier for holes": {"bar": "missed, with an error in a change of 0.63 eV, where 0.5 was allowed and predicting no change gives 1.03", "least_change_taken_as_resolved": "0.65 eV"}}, "failed": {"barrier for electrons": "an error in a change of 1.63 eV, against a bar of 0.50 and 1.60 for predicting no change"}}, "known_limit": "Against 12 measured cases on GaN and SiC, ten of this method's conduction edges were within about 0.8 eV, as often high as low. MgO's was about 3 eV too low, and that of an oxide of Al and Ti 1.5 eV too high. So a change in the barrier for electrons between insulators was no better than predicting none.", "caveats": ["By our own rule, a cell is partly crystallised if its cations' strongest Bragg peak is over half a perfect crystal's. Glassy ones have 0.15 to 0.4 of it, and some lie between.", "The hybrid's gaps of these glasses can miss those of real films by about 2 eV either way. Silica's is 9.9 eV against a measured 8.9 (Afanas'ev and Stesmans, 2000), and MgO's barriers on GaN are 2.3 eV for holes and 0.1 for electrons, against a measured 1.2 and 2.8 (Supardan and colleagues, 2019)."], "against_photoemission": "This very pair wasn't compared. In the check's ZnO on GaN, the barrier for holes is 0.71 eV below one group's measured value. This design may miss by another amount.", "quench_ps": 13.8, "partly_crystallised": false, "strongest_bragg_peak_of_the_cations": 0.156, "barriers_ev": {"electrons": 0.716, "holes": 0.526}, "r2scan_gap_at_one_k_point_ev": 1.726, "largest_force_left_ev_angstrom": 0.084, "structure_from_learned_potential": {"lattice_angstrom": [[9.567, 5.524, 0.0], [-9.567, 5.524, 0.0], [0.0, 0.0, 51.882]], "sites_fractional": [["Ga", 0.9955, 0.4998, 0.5405], ["Ga", 0.1658, 0.8321, 0.5425], ["Ga", 0.9967, 0.9929, 0.5412], ["Ga", 0.1698, 0.3394, 0.5386], ["Ga", 0.3363, 0.6734, 0.5395], ["Ga", 0.3313, 0.1691, 0.5419], ["Ga", 0.5027, 0.5067, 0.5412], ["Ga", 0.6672, 0.8359, 0.5404], ["Ga", 0.5034, 0.0044, 0.5379], ["Ga", 0.6649, 0.3329, 0.5411], ["Ga", 0.8248, 0.665, 0.5412], ["Ga", 0.8421, 0.1713, 0.541], ["N", 0.166, 0.667, 0.529], ["N", 0.3322, 0.0019, 0.5293], ["N", 0.1639, 0.1657, 0.5287], ["N", 0.3375, 0.5067, 0.5281], ["N", 0.5015, 0.8365, 0.527], ["N", 0.4984, 0.3358, 0.5295], ["N", 0.6653, 0.6706, 0.5276], ["N", 0.8345, 0.001, 0.5287], ["N", 0.6723, 0.171, 0.5282], ["N", 0.8288, 0.5007, 0.5286], ["N", 0.9977, 0.8272, 0.529], ["N", 0.0025, 0.338, 0.5275], ["Ga", 0.1664, 0.6668, 0.491], ["Ga", 0.3323, 0.0001, 0.4911], ["Ga", 0.1662, 0.1659, 0.491], ["Ga", 0.3345, 0.5012, 0.4905], ["Ga", 0.5005, 0.8333, 0.49], ["Ga", 0.4997, 0.3336, 0.4913], ["Ga", 0.6666, 0.6671, 0.4905], ["Ga", 0.8337, 0.0002, 0.491], ["Ga", 0.6683, 0.168, 0.4906], ["Ga", 0.8326, 0.5003, 0.491], ["Ga", 0.9996, 0.8321, 0.4912], ["Ga", 0.9999, 0.3339, 0.4903], ["N", 0.0, 0.5, 0.4784], ["N", 0.1667, 0.8333, 0.4784], ["N", 0.0, 0.0, 0.4784], ["N", 0.1667, 0.3333, 0.4784], ["N", 0.3333, 0.6667, 0.4784], ["N", 0.3333, 0.1667, 0.4784], ["N", 0.5, 0.5, 0.4784], ["N", 0.6667, 0.8333, 0.4784], ["N", 0.5, 0.0, 0.4784], ["N", 0.6667, 0.3333, 0.4784], ["N", 0.8333, 0.6667, 0.4784], ["N", 0.8333, 0.1667, 0.4784], ["Ga", 0.0, 0.5, 0.4407], ["Ga", 0.1667, 0.8333, 0.4407], ["Ga", 0.0, 0.0, 0.4407], ["Ga", 0.1667, 0.3333, 0.4407], ["Ga", 0.3333, 0.6667, 0.4407], ["Ga", 0.3333, 0.1667, 0.4407], ["Ga", 0.5, 0.5, 0.4407], ["Ga", 0.6667, 0.8333, 0.4407], ["Ga", 0.5, 0.0, 0.4407], ["Ga", 0.6667, 0.3333, 0.4407], ["Ga", 0.8333, 0.6667, 0.4407], ["Ga", 0.8333, 0.1667, 0.4407], ["N", 0.1667, 0.6667, 0.4283], ["N", 0.3333, 1.0, 0.4283], ["N", 0.1667, 0.1667, 0.4283], ["N", 0.3333, 0.5, 0.4283], ["N", 0.5, 0.8333, 0.4283], ["N", 0.5, 0.3333, 0.4283], ["N", 0.6667, 0.6667, 0.4283], ["N", 0.8333, 1.0, 0.4283], ["N", 0.6667, 0.1667, 0.4283], ["N", 0.8333, 0.5, 0.4283], ["N", 0.0, 0.8333, 0.4283], ["N", 1.0, 0.3333, 0.4283], ["Ga", 0.1667, 0.6667, 0.3906], ["Ga", 0.3333, 1.0, 0.3906], ["Ga", 0.1667, 0.1667, 0.3906], ["Ga", 0.3333, 0.5, 0.3906], ["Ga", 0.5, 0.8333, 0.3906], ["Ga", 0.5, 0.3333, 0.3906], ["Ga", 0.6667, 0.6667, 0.3906], ["Ga", 0.8333, 1.0, 0.3906], ["Ga", 0.6667, 0.1667, 0.3906], ["Ga", 0.8333, 0.5, 0.3906], ["Ga", 0.0, 0.8333, 0.3906], ["Ga", 1.0, 0.3333, 0.3906], ["N", 0.0, 0.5, 0.3783], ["N", 0.1667, 0.8333, 0.3783], ["N", 0.0, 0.0, 0.3783], ["N", 0.1667, 0.3333, 0.3783], ["N", 0.3333, 0.6667, 0.3783], ["N", 0.3333, 0.1667, 0.3783], ["N", 0.5, 0.5, 0.3783], ["N", 0.6667, 0.8333, 0.3783], ["N", 0.5, 0.0, 0.3783], ["N", 0.6667, 0.3333, 0.3783], ["N", 0.8333, 0.6667, 0.3783], ["N", 0.8333, 0.1667, 0.3783], ["Ga", 0.0, 0.5, 0.3406], ["Ga", 0.1667, 0.8333, 0.3406], ["Ga", 0.0, 0.0, 0.3406], ["Ga", 0.1667, 0.3333, 0.3406], ["Ga", 0.3333, 0.6667, 0.3406], ["Ga", 0.3333, 0.1667, 0.3406], ["Ga", 0.5, 0.5, 0.3406], ["Ga", 0.6667, 0.8333, 0.3406], ["Ga", 0.5, 0.0, 0.3406], ["Ga", 0.6667, 0.3333, 0.3406], ["Ga", 0.8333, 0.6667, 0.3406], ["Ga", 0.8333, 0.1667, 0.3406], ["N", 0.1667, 0.6667, 0.3282], ["N", 0.3333, 1.0, 0.3282], ["N", 0.1667, 0.1667, 0.3282], ["N", 0.3333, 0.5, 0.3282], ["N", 0.5, 0.8333, 0.3282], ["N", 0.5, 0.3333, 0.3282], ["N", 0.6667, 0.6667, 0.3282], ["N", 0.8333, 1.0, 0.3282], ["N", 0.6667, 0.1667, 0.3282], ["N", 0.8333, 0.5, 0.3282], ["N", 0.0, 0.8333, 0.3282], ["N", 1.0, 0.3333, 0.3282], ["H", 0.3333, 1.0, 0.3086], ["H", 0.1667, 0.1667, 0.3086], ["H", 0.3333, 0.5, 0.3086], ["H", 0.5, 0.8333, 0.3086], ["H", 0.6667, 0.6667, 0.3086], ["H", 0.6667, 0.1667, 0.3086], ["H", 0.8333, 0.5, 0.3086], ["H", 0.0, 0.8333, 0.3086], ["H", 1.0, 0.3333, 0.3086], ["Ga", 0.9995, 0.5028, 0.0006], ["Ga", 0.1672, 0.8325, 0.002], ["Ga", 0.008, 0.9998, 0.9998], ["Ga", 0.1682, 0.3325, 0.9979], ["Ga", 0.3318, 0.6613, 0.0003], ["Ga", 0.3341, 0.1673, 0.0016], ["Ga", 0.4982, 0.4984, 0.9998], ["Ga", 0.6687, 0.8345, 0.0004], ["Ga", 0.5003, 0.9994, 0.0066], ["Ga", 0.665, 0.3341, 0.9986], ["Ga", 0.8308, 0.6687, 0.9979], ["Ga", 0.8371, 0.167, 0.9997], ["N", 0.1681, 0.667, 0.0128], ["N", 0.3342, 0.0002, 0.0138], ["N", 0.1679, 0.1677, 0.0127], ["N", 0.3312, 0.4962, 0.0127], ["N", 0.4991, 0.8316, 0.0128], ["N", 0.5003, 0.3327, 0.0125], ["N", 0.6656, 0.6661, 0.0121], ["N", 0.8391, 0.0006, 0.0117], ["N", 0.6684, 0.1677, 0.0118], ["N", 0.8307, 0.5013, 0.0116], ["N", 0.9985, 0.8302, 0.0124], ["N", 0.0018, 0.3355, 0.0118], ["Ga", 0.1669, 0.6663, 0.0503], ["Ga", 0.3322, 0.0002, 0.0514], ["Ga", 0.1664, 0.1674, 0.0501], ["Ga", 0.3327, 0.4985, 0.0499], ["Ga", 0.4998, 0.8312, 0.0509], ["Ga", 0.5005, 0.3339, 0.05], ["Ga", 0.6668, 0.666, 0.0497], ["Ga", 0.8347, 0.0002, 0.0497], ["Ga", 0.669, 0.1692, 0.0505], ["Ga", 0.833, 0.5009, 0.0495], ["Ga", 0.9986, 0.8324, 0.05], ["Ga", 0.0014, 0.3341, 0.0496], ["N", 0.0, 0.5, 0.0624], ["N", 0.1667, 0.8333, 0.0624], ["N", 0.0, 0.0, 0.0624], ["N", 0.1667, 0.3333, 0.0624], ["N", 0.3333, 0.6667, 0.0624], ["N", 0.3333, 0.1667, 0.0624], ["N", 0.5, 0.5, 0.0624], ["N", 0.6667, 0.8333, 0.0624], ["N", 0.5, 0.0, 0.0624], ["N", 0.6667, 0.3333, 0.0624], ["N", 0.8333, 0.6667, 0.0624], ["N", 0.8333, 0.1667, 0.0624], ["Ga", 0.0, 0.5, 0.1001], ["Ga", 0.1667, 0.8333, 0.1001], ["Ga", 0.0, 0.0, 0.1001], ["Ga", 0.1667, 0.3333, 0.1001], ["Ga", 0.3333, 0.6667, 0.1001], ["Ga", 0.3333, 0.1667, 0.1001], ["Ga", 0.5, 0.5, 0.1001], ["Ga", 0.6667, 0.8333, 0.1001], ["Ga", 0.5, 0.0, 0.1001], ["Ga", 0.6667, 0.3333, 0.1001], ["Ga", 0.8333, 0.6667, 0.1001], ["Ga", 0.8333, 0.1667, 0.1001], ["N", 0.1667, 0.6667, 0.1125], ["N", 0.3333, 1.0, 0.1125], ["N", 0.1667, 0.1667, 0.1125], ["N", 0.3333, 0.5, 0.1125], ["N", 0.5, 0.8333, 0.1125], ["N", 0.5, 0.3333, 0.1125], ["N", 0.6667, 0.6667, 0.1125], ["N", 0.8333, 1.0, 0.1125], ["N", 0.6667, 0.1667, 0.1125], ["N", 0.8333, 0.5, 0.1125], ["N", 0.0, 0.8333, 0.1125], ["N", 1.0, 0.3333, 0.1125], ["Ga", 0.1667, 0.6667, 0.1502], ["Ga", 0.3333, 1.0, 0.1502], ["Ga", 0.1667, 0.1667, 0.1502], ["Ga", 0.3333, 0.5, 0.1502], ["Ga", 0.5, 0.8333, 0.1502], ["Ga", 0.5, 0.3333, 0.1502], ["Ga", 0.6667, 0.6667, 0.1502], ["Ga", 0.8333, 1.0, 0.1502], ["Ga", 0.6667, 0.1667, 0.1502], ["Ga", 0.8333, 0.5, 0.1502], ["Ga", 0.0, 0.8333, 0.1502], ["Ga", 1.0, 0.3333, 0.1502], ["N", 0.0, 0.5, 0.1625], ["N", 0.1667, 0.8333, 0.1625], ["N", 0.0, 0.0, 0.1625], ["N", 0.1667, 0.3333, 0.1625], ["N", 0.3333, 0.6667, 0.1625], ["N", 0.3333, 0.1667, 0.1625], ["N", 0.5, 0.5, 0.1625], ["N", 0.6667, 0.8333, 0.1625], ["N", 0.5, 0.0, 0.1625], ["N", 0.6667, 0.3333, 0.1625], ["N", 0.8333, 0.6667, 0.1625], ["N", 0.8333, 0.1667, 0.1625], ["Ga", 0.0, 0.5, 0.2002], ["Ga", 0.1667, 0.8333, 0.2002], ["Ga", 0.0, 0.0, 0.2002], ["Ga", 0.1667, 0.3333, 0.2002], ["Ga", 0.3333, 0.6667, 0.2002], ["Ga", 0.3333, 0.1667, 0.2002], ["Ga", 0.5, 0.5, 0.2002], ["Ga", 0.6667, 0.8333, 0.2002], ["Ga", 0.5, 0.0, 0.2002], ["Ga", 0.6667, 0.3333, 0.2002], ["Ga", 0.8333, 0.6667, 0.2002], ["Ga", 0.8333, 0.1667, 0.2002], ["N", 0.1667, 0.6667, 0.2126], ["N", 0.3333, 1.0, 0.2126], ["N", 0.1667, 0.1667, 0.2126], ["N", 0.3333, 0.5, 0.2126], ["N", 0.5, 0.8333, 0.2126], ["N", 0.5, 0.3333, 0.2126], ["N", 0.6667, 0.6667, 0.2126], ["N", 0.8333, 1.0, 0.2126], ["N", 0.6667, 0.1667, 0.2126], ["N", 0.8333, 0.5, 0.2126], ["N", 0.0, 0.8333, 0.2126], ["N", 1.0, 0.3333, 0.2126], ["H", 0.3333, 1.0, 0.2322], ["H", 0.1667, 0.1667, 0.2322], ["H", 0.3333, 0.5, 0.2322], ["H", 0.5, 0.8333, 0.2322], ["H", 0.6667, 0.6667, 0.2322], ["H", 0.6667, 0.1667, 0.2322], ["H", 0.8333, 0.5, 0.2322], ["H", 0.0, 0.8333, 0.2322], ["H", 1.0, 0.3333, 0.2322], ["O", 0.0376, 0.2102, 0.7045], ["Zn", 0.1179, 0.6526, 0.5976], ["O", 0.6553, 0.8342, 0.9657], ["O", 0.8252, 0.3966, 0.9213], ["Zn", 0.8211, 0.5233, 0.7384], ["Zn", 0.2367, 0.4291, 0.9329], ["Zn", 0.5303, 0.9138, 0.8647], ["O", 0.1654, 0.5183, 0.6133], ["O", 0.8228, 0.528, 0.8554], ["Si", 0.6466, 0.7551, 0.7984], ["O", 0.0052, 0.9774, 0.5762], ["O", 0.1544, 0.3061, 0.9627], ["O", 0.4227, 0.4774, 0.7177], ["Zn", 0.9842, 0.4397, 0.8987], ["O", 0.7441, 0.7399, 0.6184], ["O", 0.5122, 0.8834, 0.6165], ["Zn", 0.8757, 0.8115, 0.7673], ["O", 0.1921, 0.8577, 0.9664], ["Zn", 0.7368, 0.6607, 0.6516], ["O", 0.9067, 0.9941, 0.7542], ["Zn", 0.4743, 0.7375, 0.6434], ["O", 0.5702, 0.0419, 0.932], ["O", 0.9707, 0.4975, 0.7785], ["Zn", 0.4937, 0.6619, 0.9507], ["O", 0.3322, 0.1411, 0.966], ["Zn", 0.8312, 0.2903, 0.7674], ["O", 0.3756, 0.4822, 0.9075], ["Zn", 0.574, 0.6193, 0.7392], ["Zn", 0.1286, 0.1668, 0.5861], ["Zn", 0.2593, 0.7133, 0.8812], ["Zn", 0.0715, 0.8888, 0.6606], ["O", 0.2534, 0.7996, 0.7746], ["Si", 0.5617, 0.8721, 0.7039], ["O", 0.254, 0.7196, 0.9183], ["O", 0.9483, 0.7196, 0.7424], ["Zn", 0.6085, 0.0035, 0.8072], ["Zn", 0.4769, 0.3724, 0.8856], ["O", 0.9259, 0.8479, 0.8442], ["O", 0.4454, 0.7166, 0.8785], ["O", 0.3671, 0.7125, 0.576], ["Zn", 0.3255, 0.5243, 0.5938], ["O", 0.9373, 0.9396, 0.6992], ["O", 0.6549, 0.3428, 0.9634], ["O", 0.2394, 0.9239, 0.6793], ["O", 0.9748, 0.2796, 0.7913], ["Si", 0.6241, 0.6047, 0.6005], ["O", 0.2896, 0.7228, 0.6569], ["O", 0.863, 0.9885, 0.927], ["O", 0.1842, 0.3553, 0.574], ["Zn", 0.561, 0.4177, 0.7006], ["O", 0.5698, 0.7887, 0.678], ["Zn", 0.4822, 0.2774, 0.6016], ["O", 0.057, 0.0002, 0.9647], ["Zn", 0.8176, 0.5167, 0.9476], ["O", 0.5029, 0.5332, 0.5766], ["O", 0.1222, 0.9811, 0.6257], ["O", 0.4042, 0.8531, 0.7023], ["Zn", 0.0559, 0.698, 0.7716], ["O", 0.2844, 0.4485, 0.6697], ["Zn", 0.407, 0.8987, 0.9187], ["Zn", 0.3384, 0.0849, 0.8965], ["O", 0.0751, 0.2017, 0.6204], ["O", 0.2094, 0.9927, 0.9232], ["Zn", 0.8098, 0.5001, 0.5932], ["Zn", 0.9349, 0.3446, 0.9474], ["Zn", 0.725, 0.6208, 0.8491], ["O", 0.1896, 0.9846, 0.8215], ["O", 0.533, 0.9971, 0.5733], ["Si", 0.5319, 0.034, 0.63], ["O", 0.6581, 0.3172, 0.577], ["Zn", 0.0553, 0.0704, 0.731], ["Zn", 0.0238, 0.3538, 0.593], ["O", 0.1139, 0.1032, 0.6661], ["O", 0.8408, 0.1681, 0.9645], ["Zn", 0.457, 0.5904, 0.6873], ["Zn", 0.8591, 0.2274, 0.6498], ["Si", 0.0372, 0.842, 0.8244], ["O", 0.2077, 0.5219, 0.8015], ["Zn", 0.7005, 0.1768, 0.5888], ["Zn", 0.3021, 0.9445, 0.797], ["O", 0.4812, 0.4893, 0.9647], ["O", 0.6353, 0.6789, 0.8253], ["Zn", 0.3309, 0.6958, 0.7894], ["Zn", 0.472, 0.3308, 0.9488], ["Zn", 0.8936, 0.088, 0.7866], ["Zn", 0.2563, 0.9907, 0.5975], ["O", 0.8264, 0.6783, 0.9618], ["O", 0.0726, 0.7224, 0.8353], ["Si", 0.9744, 0.0838, 0.6836], ["Zn", 0.9415, 0.5733, 0.6495], ["O", 0.3161, 0.17, 0.5779], ["Zn", 0.7099, 0.0006, 0.9416], ["Si", 0.3443, 0.8632, 0.674], ["Zn", 0.0088, 0.1417, 0.9442], ["Si", 0.1611, 0.1425, 0.6356], ["O", 0.9752, 0.4474, 0.8284], ["O", 0.9131, 0.7087, 0.6695], ["O", 0.673, 0.0358, 0.7107], ["O", 0.2429, 0.1627, 0.7222], ["O", 0.3839, 0.9332, 0.8802], ["Zn", 0.8764, 0.7464, 0.7071], ["Zn", 0.6535, 0.1969, 0.7137], ["Zn", 0.3288, 0.0979, 0.7], ["O", 0.6012, 0.7225, 0.919], ["Zn", 0.7192, 0.9766, 0.7459], ["O", 0.9745, 0.4929, 0.5758], ["Zn", 0.4198, 0.4302, 0.6449], ["O", 0.4382, 0.083, 0.6148], ["Zn", 0.7934, 0.8068, 0.9411], ["O", 0.4677, 0.0503, 0.816], ["O", 0.1711, 0.823, 0.5781], ["Zn", 0.6391, 0.2363, 0.9274], ["O", 0.3283, 0.2456, 0.6322], ["O", 0.7955, 0.9062, 0.8012], ["O", 0.5759, 0.5235, 0.6686], ["O", 0.6658, 0.6822, 0.7723], ["O", 0.9791, 0.7892, 0.7952], ["O", 0.5844, 0.7973, 0.729], ["O", 0.3691, 0.2016, 0.8677], ["O", 0.0696, 0.571, 0.8729], ["O", 0.3233, 0.6461, 0.9652], ["Zn", 0.3779, 0.0987, 0.8411], ["Si", 0.042, 0.4426, 0.8005], ["Zn", 0.242, 0.3277, 0.7052], ["O", 0.6939, 0.155, 0.6269], ["O", 0.0491, 0.3426, 0.9193], ["O", 0.5851, 0.5678, 0.8776], ["O", 0.7706, 0.3378, 0.7372], ["Zn", 0.9293, 0.8157, 0.5997], ["O", 0.9998, 0.5257, 0.965], ["Si", 0.5146, 0.8513, 0.585], ["O", 0.9579, 0.6538, 0.6162], ["O", 0.6784, 0.9837, 0.8423], ["Si", 0.9767, 0.5656, 0.8473], ["O", 0.6224, 0.4663, 0.6137], ["O", 0.5254, 0.7976, 0.7946], ["Si", 0.1968, 0.9984, 0.9535], ["O", 0.4792, 0.5985, 0.6205], ["O", 0.9633, 0.4207, 0.6561], ["Zn", 0.1651, 0.499, 0.6513], ["O", 0.7131, 0.0874, 0.7744], ["O", 0.8677, 0.1912, 0.5763], ["O", 0.4847, 0.9869, 0.6593], ["Zn", 0.1748, 0.6773, 0.9508], ["Si", 0.5022, 0.6284, 0.895], ["O", 0.7777, 0.6479, 0.5766], ["O", 0.7055, 0.58, 0.7187], ["O", 0.8579, 0.0758, 0.6647], ["O", 0.5221, 0.2316, 0.6978], ["O", 0.4897, 0.2681, 0.9155], ["Zn", 0.7941, 0.9057, 0.8401], ["O", 0.643, 0.8313, 0.5762]]}, "structure_after_r2scan": {"lattice_angstrom": [[9.567, 5.524, 0.0], [-9.567, 5.524, 0.0], [0.0, 0.0, 51.882]], "sites_fractional": [["Ga", 0.9948, 0.4981, 0.5405], ["Ga", 0.1653, 0.8303, 0.5428], ["Ga", 0.9957, 0.9905, 0.5415], ["Ga", 0.1689, 0.3372, 0.5386], ["Ga", 0.3356, 0.6714, 0.5395], ["Ga", 0.3303, 0.1666, 0.5421], ["Ga", 0.5021, 0.5049, 0.5412], ["Ga", 0.6663, 0.8343, 0.5405], ["Ga", 0.5024, 0.0023, 0.5382], ["Ga", 0.6639, 0.3306, 0.5413], ["Ga", 0.8239, 0.6632, 0.5416], ["Ga", 0.841, 0.1697, 0.5412], ["N", 0.1655, 0.6655, 0.529], ["N", 0.3316, 0.9999, 0.5293], ["N", 0.163, 0.1636, 0.5288], ["N", 0.3369, 0.505, 0.5281], ["N", 0.5009, 0.8349, 0.527], ["N", 0.4976, 0.334, 0.5295], ["N", 0.6648, 0.6693, 0.5277], ["N", 0.8339, 0.9995, 0.5289], ["N", 0.6712, 0.1688, 0.5282], ["N", 0.8279, 0.499, 0.5287], ["N", 0.997, 0.8253, 0.5291], ["N", 0.0017, 0.3363, 0.5275], ["Ga", 0.1663, 0.6668, 0.4911], ["Ga", 0.3322, 0.9998, 0.4912], ["Ga", 0.166, 0.1656, 0.4911], ["Ga", 0.3344, 0.5011, 0.4906], ["Ga", 0.5005, 0.8333, 0.49], ["Ga", 0.4996, 0.3334, 0.4914], ["Ga", 0.6667, 0.6671, 0.4906], ["Ga", 0.8336, 0.0001, 0.4911], ["Ga", 0.6682, 0.1678, 0.4907], ["Ga", 0.8324, 0.5002, 0.4911], ["Ga", 0.9995, 0.8318, 0.4914], ["Ga", 0.9999, 0.3337, 0.4904], ["N", 0.0, 0.5, 0.4784], ["N", 0.1667, 0.8333, 0.4784], ["N", 0.0, 0.0, 0.4784], ["N", 0.1667, 0.3333, 0.4784], ["N", 0.3333, 0.6667, 0.4784], ["N", 0.3333, 0.1667, 0.4784], ["N", 0.5, 0.5, 0.4784], ["N", 0.6667, 0.8333, 0.4784], ["N", 0.5, 0.0, 0.4784], ["N", 0.6667, 0.3333, 0.4784], ["N", 0.8333, 0.6667, 0.4784], ["N", 0.8333, 0.1667, 0.4784], ["Ga", 0.0, 0.5, 0.4407], ["Ga", 0.1667, 0.8333, 0.4407], ["Ga", 0.0, 0.0, 0.4407], ["Ga", 0.1667, 0.3333, 0.4407], ["Ga", 0.3333, 0.6667, 0.4407], ["Ga", 0.3333, 0.1667, 0.4407], ["Ga", 0.5, 0.5, 0.4407], ["Ga", 0.6667, 0.8333, 0.4407], ["Ga", 0.5, 0.0, 0.4407], ["Ga", 0.6667, 0.3333, 0.4407], ["Ga", 0.8333, 0.6667, 0.4407], ["Ga", 0.8333, 0.1667, 0.4407], ["N", 0.1667, 0.6667, 0.4283], ["N", 0.3333, 1.0, 0.4283], ["N", 0.1667, 0.1667, 0.4283], ["N", 0.3333, 0.5, 0.4283], ["N", 0.5, 0.8333, 0.4283], ["N", 0.5, 0.3333, 0.4283], ["N", 0.6667, 0.6667, 0.4283], ["N", 0.8333, 1.0, 0.4283], ["N", 0.6667, 0.1667, 0.4283], ["N", 0.8333, 0.5, 0.4283], ["N", 0.0, 0.8333, 0.4283], ["N", 1.0, 0.3333, 0.4283], ["Ga", 0.1667, 0.6667, 0.3906], ["Ga", 0.3333, 1.0, 0.3906], ["Ga", 0.1667, 0.1667, 0.3906], ["Ga", 0.3333, 0.5, 0.3906], ["Ga", 0.5, 0.8333, 0.3906], ["Ga", 0.5, 0.3333, 0.3906], ["Ga", 0.6667, 0.6667, 0.3906], ["Ga", 0.8333, 1.0, 0.3906], ["Ga", 0.6667, 0.1667, 0.3906], ["Ga", 0.8333, 0.5, 0.3906], ["Ga", 0.0, 0.8333, 0.3906], ["Ga", 1.0, 0.3333, 0.3906], ["N", 0.0, 0.5, 0.3783], ["N", 0.1667, 0.8333, 0.3783], ["N", 0.0, 0.0, 0.3783], ["N", 0.1667, 0.3333, 0.3783], ["N", 0.3333, 0.6667, 0.3783], ["N", 0.3333, 0.1667, 0.3783], ["N", 0.5, 0.5, 0.3783], ["N", 0.6667, 0.8333, 0.3783], ["N", 0.5, 0.0, 0.3783], ["N", 0.6667, 0.3333, 0.3783], ["N", 0.8333, 0.6667, 0.3783], ["N", 0.8333, 0.1667, 0.3783], ["Ga", 0.0, 0.5, 0.3406], ["Ga", 0.1667, 0.8333, 0.3406], ["Ga", 0.0, 0.0, 0.3406], ["Ga", 0.1667, 0.3333, 0.3406], ["Ga", 0.3333, 0.6667, 0.3406], ["Ga", 0.3333, 0.1667, 0.3406], ["Ga", 0.5, 0.5, 0.3406], ["Ga", 0.6667, 0.8333, 0.3406], ["Ga", 0.5, 0.0, 0.3406], ["Ga", 0.6667, 0.3333, 0.3406], ["Ga", 0.8333, 0.6667, 0.3406], ["Ga", 0.8333, 0.1667, 0.3406], ["N", 0.1667, 0.6667, 0.3282], ["N", 0.3333, 1.0, 0.3282], ["N", 0.1667, 0.1667, 0.3282], ["N", 0.3333, 0.5, 0.3282], ["N", 0.5, 0.8333, 0.3282], ["N", 0.5, 0.3333, 0.3282], ["N", 0.6667, 0.6667, 0.3282], ["N", 0.8333, 1.0, 0.3282], ["N", 0.6667, 0.1667, 0.3282], ["N", 0.8333, 0.5, 0.3282], ["N", 0.0, 0.8333, 0.3282], ["N", 1.0, 0.3333, 0.3282], ["H", 0.3333, 1.0, 0.3086], ["H", 0.1667, 0.1667, 0.3086], ["H", 0.3333, 0.5, 0.3086], ["H", 0.5, 0.8333, 0.3086], ["H", 0.6667, 0.6667, 0.3086], ["H", 0.6667, 0.1667, 0.3086], ["H", 0.8333, 0.5, 0.3086], ["H", 0.0, 0.8333, 0.3086], ["H", 1.0, 0.3333, 0.3086], ["Ga", 0.001, 0.5036, 0.0001], ["Ga", 0.1665, 0.8325, 0.0014], ["Ga", 0.0065, 0.0001, 0.0004], ["Ga", 0.1681, 0.3325, 0.9978], ["Ga", 0.3325, 0.663, 0.9999], ["Ga", 0.334, 0.1678, 0.0012], ["Ga", 0.4979, 0.4988, 0.9998], ["Ga", 0.6683, 0.8341, 0.9999], ["Ga", 0.4998, 0.9993, 0.0061], ["Ga", 0.6651, 0.334, 0.9987], ["Ga", 0.8311, 0.6683, 0.9976], ["Ga", 0.836, 0.1666, 0.9992], ["N", 0.1685, 0.6681, 0.0126], ["N", 0.3335, 0.0002, 0.0135], ["N", 0.1685, 0.1685, 0.0128], ["N", 0.3309, 0.4972, 0.0125], ["N", 0.4999, 0.8323, 0.0128], ["N", 0.5003, 0.3328, 0.0125], ["N", 0.6661, 0.6663, 0.012], ["N", 0.8379, 0.0007, 0.0117], ["N", 0.6681, 0.1677, 0.0119], ["N", 0.8319, 0.5014, 0.0114], ["N", 0.9984, 0.8301, 0.0124], ["N", 0.0014, 0.3353, 0.0115], ["Ga", 0.1669, 0.6664, 0.0501], ["Ga", 0.3321, 0.0002, 0.0511], ["Ga", 0.1666, 0.1678, 0.05], ["Ga", 0.3325, 0.4986, 0.0497], ["Ga", 0.4999, 0.8313, 0.0506], ["Ga", 0.5004, 0.3339, 0.0499], ["Ga", 0.667, 0.6661, 0.0495], ["Ga", 0.8343, 0.0002, 0.0496], ["Ga", 0.6689, 0.169, 0.0503], ["Ga", 0.8332, 0.501, 0.0493], ["Ga", 0.9985, 0.8322, 0.0499], ["Ga", 0.0013, 0.334, 0.0493], ["N", 0.0, 0.5, 0.0624], ["N", 0.1667, 0.8333, 0.0624], ["N", 0.0, 0.0, 0.0624], ["N", 0.1667, 0.3333, 0.0624], ["N", 0.3333, 0.6667, 0.0624], ["N", 0.3333, 0.1667, 0.0624], ["N", 0.5, 0.5, 0.0624], ["N", 0.6667, 0.8333, 0.0624], ["N", 0.5, 0.0, 0.0624], ["N", 0.6667, 0.3333, 0.0624], ["N", 0.8333, 0.6667, 0.0624], ["N", 0.8333, 0.1667, 0.0624], ["Ga", 0.0, 0.5, 0.1001], ["Ga", 0.1667, 0.8333, 0.1001], ["Ga", 0.0, 0.0, 0.1001], ["Ga", 0.1667, 0.3333, 0.1001], ["Ga", 0.3333, 0.6667, 0.1001], ["Ga", 0.3333, 0.1667, 0.1001], ["Ga", 0.5, 0.5, 0.1001], ["Ga", 0.6667, 0.8333, 0.1001], ["Ga", 0.5, 0.0, 0.1001], ["Ga", 0.6667, 0.3333, 0.1001], ["Ga", 0.8333, 0.6667, 0.1001], ["Ga", 0.8333, 0.1667, 0.1001], ["N", 0.1667, 0.6667, 0.1125], ["N", 0.3333, 1.0, 0.1125], ["N", 0.1667, 0.1667, 0.1125], ["N", 0.3333, 0.5, 0.1125], ["N", 0.5, 0.8333, 0.1125], ["N", 0.5, 0.3333, 0.1125], ["N", 0.6667, 0.6667, 0.1125], ["N", 0.8333, 1.0, 0.1125], ["N", 0.6667, 0.1667, 0.1125], ["N", 0.8333, 0.5, 0.1125], ["N", 0.0, 0.8333, 0.1125], ["N", 1.0, 0.3333, 0.1125], ["Ga", 0.1667, 0.6667, 0.1502], ["Ga", 0.3333, 1.0, 0.1502], ["Ga", 0.1667, 0.1667, 0.1502], ["Ga", 0.3333, 0.5, 0.1502], ["Ga", 0.5, 0.8333, 0.1502], ["Ga", 0.5, 0.3333, 0.1502], ["Ga", 0.6667, 0.6667, 0.1502], ["Ga", 0.8333, 1.0, 0.1502], ["Ga", 0.6667, 0.1667, 0.1502], ["Ga", 0.8333, 0.5, 0.1502], ["Ga", 0.0, 0.8333, 0.1502], ["Ga", 1.0, 0.3333, 0.1502], ["N", 0.0, 0.5, 0.1625], ["N", 0.1667, 0.8333, 0.1625], ["N", 0.0, 0.0, 0.1625], ["N", 0.1667, 0.3333, 0.1625], ["N", 0.3333, 0.6667, 0.1625], ["N", 0.3333, 0.1667, 0.1625], ["N", 0.5, 0.5, 0.1625], ["N", 0.6667, 0.8333, 0.1625], ["N", 0.5, 0.0, 0.1625], ["N", 0.6667, 0.3333, 0.1625], ["N", 0.8333, 0.6667, 0.1625], ["N", 0.8333, 0.1667, 0.1625], ["Ga", 0.0, 0.5, 0.2002], ["Ga", 0.1667, 0.8333, 0.2002], ["Ga", 0.0, 0.0, 0.2002], ["Ga", 0.1667, 0.3333, 0.2002], ["Ga", 0.3333, 0.6667, 0.2002], ["Ga", 0.3333, 0.1667, 0.2002], ["Ga", 0.5, 0.5, 0.2002], ["Ga", 0.6667, 0.8333, 0.2002], ["Ga", 0.5, 0.0, 0.2002], ["Ga", 0.6667, 0.3333, 0.2002], ["Ga", 0.8333, 0.6667, 0.2002], ["Ga", 0.8333, 0.1667, 0.2002], ["N", 0.1667, 0.6667, 0.2126], ["N", 0.3333, 1.0, 0.2126], ["N", 0.1667, 0.1667, 0.2126], ["N", 0.3333, 0.5, 0.2126], ["N", 0.5, 0.8333, 0.2126], ["N", 0.5, 0.3333, 0.2126], ["N", 0.6667, 0.6667, 0.2126], ["N", 0.8333, 1.0, 0.2126], ["N", 0.6667, 0.1667, 0.2126], ["N", 0.8333, 0.5, 0.2126], ["N", 0.0, 0.8333, 0.2126], ["N", 1.0, 0.3333, 0.2126], ["H", 0.3333, 1.0, 0.2322], ["H", 0.1667, 0.1667, 0.2322], ["H", 0.3333, 0.5, 0.2322], ["H", 0.5, 0.8333, 0.2322], ["H", 0.6667, 0.6667, 0.2322], ["H", 0.6667, 0.1667, 0.2322], ["H", 0.8333, 0.5, 0.2322], ["H", 0.0, 0.8333, 0.2322], ["H", 1.0, 0.3333, 0.2322], ["O", 0.0274, 0.1907, 0.7065], ["Zn", 0.1164, 0.6487, 0.5979], ["O", 0.654, 0.831, 0.9651], ["O", 0.8263, 0.3881, 0.9216], ["Zn", 0.822, 0.5053, 0.7377], ["Zn", 0.2343, 0.4099, 0.9309], ["Zn", 0.5365, 0.8697, 0.8604], ["O", 0.165, 0.5144, 0.6132], ["O", 0.8272, 0.4903, 0.853], ["Si", 0.6541, 0.7325, 0.7981], ["O", 0.004, 0.9731, 0.5765], ["O", 0.1489, 0.3058, 0.9627], ["O", 0.4188, 0.4587, 0.7178], ["Zn", 0.9702, 0.4153, 0.8976], ["O", 0.7404, 0.7318, 0.6188], ["O", 0.5074, 0.8752, 0.6166], ["Zn", 0.8808, 0.7893, 0.767], ["O", 0.1882, 0.8579, 0.9657], ["Zn", 0.7308, 0.6428, 0.6512], ["O", 0.8988, 0.9644, 0.7523], ["Zn", 0.4681, 0.7268, 0.6437], ["O", 0.5646, 0.0306, 0.9295], ["O", 0.9797, 0.4798, 0.7759], ["Zn", 0.4907, 0.6603, 0.9498], ["O", 0.3288, 0.1415, 0.9656], ["Zn", 0.8371, 0.2697, 0.7648], ["O", 0.3807, 0.4618, 0.9081], ["Zn", 0.5697, 0.5984, 0.7396], ["Zn", 0.127, 0.1634, 0.5863], ["Zn", 0.2606, 0.6765, 0.8795], ["Zn", 0.0584, 0.8799, 0.663], ["O", 0.2667, 0.7911, 0.7734], ["Si", 0.5495, 0.8527, 0.7046], ["O", 0.2528, 0.7188, 0.9156], ["O", 0.9534, 0.7011, 0.7413], ["Zn", 0.6221, 0.9858, 0.8076], ["Zn", 0.511, 0.3542, 0.8816], ["O", 0.9281, 0.8067, 0.844], ["O", 0.4492, 0.6835, 0.8774], ["O", 0.366, 0.7081, 0.5759], ["Zn", 0.3239, 0.5192, 0.594], ["O", 0.9487, 0.9235, 0.6951], ["O", 0.6552, 0.3402, 0.9635], ["O", 0.232, 0.9121, 0.679], ["O", 0.9902, 0.2602, 0.7857], ["Si", 0.6217, 0.5981, 0.6006], ["O", 0.2827, 0.7123, 0.6565], ["O", 0.8592, 0.9804, 0.9268], ["O", 0.1822, 0.3509, 0.574], ["Zn", 0.5595, 0.4029, 0.7005], ["O", 0.5596, 0.7727, 0.6784], ["Zn", 0.4788, 0.2701, 0.6019], ["O", 0.0515, 0.0006, 0.9656], ["Zn", 0.8221, 0.5122, 0.9479], ["O", 0.5018, 0.5298, 0.5766], ["O", 0.1112, 0.9737, 0.6272], ["O", 0.3943, 0.8384, 0.7023], ["Zn", 0.069, 0.6824, 0.7697], ["O", 0.28, 0.4394, 0.6703], ["Zn", 0.4108, 0.8978, 0.9113], ["Zn", 0.3201, 0.1078, 0.9004], ["O", 0.0661, 0.1945, 0.6203], ["O", 0.1892, 0.997, 0.9235], ["Zn", 0.8083, 0.4955, 0.5933], ["Zn", 0.946, 0.3452, 0.9477], ["Zn", 0.7436, 0.6008, 0.848], ["O", 0.1974, 0.9498, 0.8248], ["O", 0.5306, 0.9929, 0.5735], ["Si", 0.5263, 0.0248, 0.6304], ["O", 0.6564, 0.3122, 0.5771], ["Zn", 0.0541, 0.0545, 0.7313], ["Zn", 0.0221, 0.3502, 0.5933], ["O", 0.121, 0.118, 0.6666], ["O", 0.835, 0.1654, 0.964], ["Zn", 0.4543, 0.5762, 0.6882], ["Zn", 0.8579, 0.2134, 0.6492], ["Si", 0.0446, 0.8088, 0.8241], ["O", 0.2194, 0.5042, 0.7968], ["Zn", 0.6982, 0.1715, 0.5893], ["Zn", 0.3133, 0.9236, 0.7988], ["O", 0.4775, 0.4884, 0.9649], ["O", 0.6459, 0.6564, 0.8249], ["Zn", 0.343, 0.6836, 0.7869], ["Zn", 0.4788, 0.3395, 0.948], ["Zn", 0.8966, 0.0651, 0.7851], ["Zn", 0.2489, 0.9852, 0.5986], ["O", 0.8273, 0.6738, 0.9616], ["O", 0.0749, 0.6835, 0.8331], ["Si", 0.9741, 0.0748, 0.6836], ["Zn", 0.9399, 0.5619, 0.6492], ["O", 0.314, 0.1639, 0.5778], ["Zn", 0.7065, 0.9952, 0.9406], ["Si", 0.3367, 0.8512, 0.674], ["Zn", 0.0033, 0.137, 0.9433], ["Si", 0.1544, 0.1379, 0.6357], ["O", 0.9846, 0.4142, 0.8248], ["O", 0.905, 0.689, 0.6694], ["O", 0.6638, 0.0147, 0.7116], ["O", 0.2393, 0.1487, 0.7218], ["O", 0.3839, 0.8895, 0.8732], ["Zn", 0.8747, 0.7298, 0.707], ["Zn", 0.6469, 0.1774, 0.7131], ["Zn", 0.3259, 0.0854, 0.6997], ["O", 0.6053, 0.7014, 0.9188], ["Zn", 0.7101, 0.951, 0.7462], ["O", 0.9737, 0.49, 0.5757], ["Zn", 0.4133, 0.4207, 0.6452], ["O", 0.432, 0.0746, 0.6156], ["Zn", 0.7894, 0.798, 0.9405], ["O", 0.4748, 0.0133, 0.8189], ["O", 0.1717, 0.82, 0.5783], ["Zn", 0.6394, 0.2271, 0.9288], ["O", 0.3207, 0.2405, 0.6304], ["O", 0.8067, 0.883, 0.8002], ["O", 0.5698, 0.5088, 0.6686], ["O", 0.6695, 0.6587, 0.7719], ["O", 0.9936, 0.7732, 0.7941], ["O", 0.5689, 0.7737, 0.7295], ["O", 0.3883, 0.1768, 0.8682], ["O", 0.0732, 0.5292, 0.8704], ["O", 0.3286, 0.6567, 0.9649], ["Zn", 0.3721, 0.0252, 0.848], ["Si", 0.0534, 0.4207, 0.7964], ["Zn", 0.2349, 0.3123, 0.7053], ["O", 0.6886, 0.1449, 0.6272], ["O", 0.0451, 0.3244, 0.9185], ["O", 0.6009, 0.5484, 0.878], ["O", 0.7691, 0.3192, 0.736], ["Zn", 0.9265, 0.8129, 0.601], ["O", 0.006, 0.5267, 0.9644], ["Si", 0.5123, 0.8471, 0.5851], ["O", 0.9558, 0.6475, 0.6162], ["O", 0.6989, 0.9628, 0.8419], ["Si", 0.9816, 0.5263, 0.8447], ["O", 0.6206, 0.4595, 0.6137], ["O", 0.5355, 0.7781, 0.7947], ["Si", 0.1901, 0.9992, 0.954], ["O", 0.4763, 0.5903, 0.6207], ["O", 0.9597, 0.4072, 0.6547], ["Zn", 0.1622, 0.4891, 0.6512], ["O", 0.7183, 0.0692, 0.7744], ["O", 0.8659, 0.1884, 0.5764], ["O", 0.4787, 0.9755, 0.6596], ["Zn", 0.1816, 0.6819, 0.9488], ["Si", 0.5096, 0.6023, 0.895], ["O", 0.7753, 0.6433, 0.5768], ["O", 0.7046, 0.5644, 0.7188], ["O", 0.8544, 0.0629, 0.6651], ["O", 0.519, 0.2164, 0.6971], ["O", 0.4962, 0.2675, 0.9162], ["Zn", 0.8092, 0.8808, 0.8391], ["O", 0.6416, 0.8291, 0.5762]]}, "definitions": "The barrier for holes is the channel's valence edge less the insulator's, and that for electrons is the insulator's conduction edge less the channel's. By our own rule, the glass's valence edge passes over one filled level for every 20 anions, which in oxides usually puts it 0.2 to 0.7 eV under the highest, and with nitrogen can put it further. Its conduction edge passes over up to as many empty levels that are spread over fewer than ten atoms.", "run_times": ["r²SCAN and HSE06 on the channel's crystal (4 atoms): 11 s on 16 vCPUs (Intel Xeon).", "melt, quench and vibrations of the glass with PET-MAD, 6 runs (132 atoms): 2,754 to 3,947 s each on 4 vCPUs (AMD EPYC).", "r²SCAN relaxation of the glass in the DFT code, 6 runs (132 atoms): 155 to 936 s each on 16 vCPUs (AMD EPYC, Intel Xeon).", "levels of the glass in the DFT code, once with HSE06 and twice with dielectric-dependent PBE0, 6 runs (132 atoms): 481 to 1,036 s each on 16 vCPUs (AMD EPYC, Intel Xeon).", "melt and quench of the insulator on the channel with PET-MAD, 10 runs (320 atoms): 1,332 to 3,681 s each on 16 vCPUs (AMD EPYC).", "r²SCAN relaxation of the stack in the DFT code, 10 runs (410 atoms): 461 to 967 s each on 16 vCPUs (AMD EPYC, Intel Xeon)."]}